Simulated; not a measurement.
{"formula": "Sc2GeSe4", "space_group": "Fd-3m", "property": "point defect", "of": {"defect": "interstitial Sc"}, "method": {"name": "HSE06 supercell at one k-point, with the atoms held where r²SCAN+rVV10 left them after a search in PBEsol, and corrected for its size", "program": "VASP 6.6.1, with our DFT code for the band gap and the permittivities, our DFT code for the step to the valence-band top, and pydefect 0.10.1 for the correction", "known_error": "This sort of defect wasn't checked systematically, but donors' levels deeper than 0.1 eV were 0.3 eV from measured ones on average, and anion vacancies' 0.5 eV. Any check of this hybrid's levels against measurement, here or in the notes, used r²SCAN's step from the supercell's highest filled level to the valence-band top. None was repeated with the hybrid's own step, which is used here. That step is calculated in our DFT code, and is taken to be the same in VASP."}, "notes": ["Charges from +3 to −3 were calculated, in a supercell of 56 atoms whose images lie 11.3 Å apart. There, at one mean-value k-point, away from Γ, VASP relaxed 20 defect structures with PBEsol, and then, with r²SCAN+rVV10, the best at each charge that the defect held. A relaxation stops, often at its first step in the second functional, once it is predicted to gain under 4 meV more in the first or 8 meV in the second, and that gain is counted. One that runs out of steps may have up to 50 meV left. The size correction (after Kumagai and Oba) uses a static permittivity of 21."], "caution": "Some of these results are doubtful; see the notes after them.", "structure": {"origin_choice": 2, "cell": {"a": 11.253}, "sites": [["Sc", "16c", 0, 0, 0], ["Ge", "8b", 0.375, 0.375, 0.375], ["Se", "32e", 0.2402, 0.2402, 0.2402]], "relaxed_in": "r²SCAN+rVV10", "starting_structure": "a calculated one from the Open Quantum Materials Database"}, "values": {"host_band_gap_eV": 1.25, "stable_charges": null, "transition_levels": [{"charges": "+3/+2", "above_valence_band_eV": 0.33, "below_conduction_band_eV": 0.92}, {"charges": "+2/0", "above_valence_band_eV": null, "below_conduction_band_eV": null}]}, "ground_state": {"method": "r²SCAN+rVV10", "program": "our DFT code", "energy_above_hull_meV_per_atom": 88, "magnetic_order": "none"}, "notes_on_the_results": {"notes": ["VASP then ran HSE06 on six of the defect's structures and on the perfect cell, with the atoms held. Those are the states that were stable in r²SCAN or might become so, with any other spin that lay lowest in PBEsol but that neither of the two could hold, and the hybrid hasn't tested any other charge. The valence-band top is the perfect cell's highest level, moved by HSE06's own step from its k-point to the true top, and the gap of 1.2 eV is HSE06's by our DFT code. The step from the perfect cell's highest filled level to the valence-band top is 0.24 eV, by two HSE06 runs in our DFT code on r²SCAN+rVV10's structures: the perfect supercell at its one k-point, and the crystal's own cell on a k-mesh. Having only one k-point shifts that level, usually downwards through the exact exchange, and counting the step from it cancels that error.", "The study in r²SCAN has these doubts. The closed shell at a charge of +1 came out unstable beside a stable open one, from whose structure it wasn't started. So a lower form or spin of it may have been missed, and its energy and levels aren't settled. That charge may be the lowest in mid-gap, so the energy there isn't settled. The hybrid ran only on its structures, so a level beside a charge of +1 isn't settled here either.", "A carrier is widely spread in the hybrid. In so small a cell its exchange with itself and the size correction then make its level too deep, so that isn't settled.", "A charge of −2 isn't counted, since its last carriers are probably the band's own, which only so small a cell holds near the defect.", "As the Fermi level rises through the gap, the defect's charge seems to go from +3 to +2, then 0, then −2. (+3/+2) lies 0.33 eV above the valence-band top and 0.92 eV below the conduction-band bottom. (+2/0) isn't settled, and came out 0.56 eV above the valence-band top and 0.69 eV below the conduction-band bottom. It takes more than one electron at once (negative U), and there the charge +1 lies 0.23 eV higher. (0/−2) isn't settled, and came out 1.18 eV above the valence-band top and 0.06 eV below the conduction-band bottom. It takes more than one electron at once, but there the charge −1 lies 0.00 eV higher, so near that a negative U isn't shown.", "Counting from the valence-band top, the study from r²SCAN+rVV10's energies, in the same gap, has (+3/+2) at 0.25 eV; (+2/0) at 0.41 eV. Not all of that study's levels are settled.", "At a charge of +3, it has 6 Se at 2.63 to 3.02 Å and 1 Ge at 2.84 Å, and one Ge atom has moved 2.0 Å away from it. At a charge of +2, with one unpaired electron and 63% of the atoms' spin on one Sc, it has 6 Se at 2.68 to 2.99 Å and 1 Ge at 2.88 Å, and one Ge atom has moved 2.0 Å away from it. At a charge of 0, with one unpaired electron and 40% of the atoms' spin on one Sc, it has 2 Ge at 2.69 to 3.24 Å and 6 Se at 2.71 to 2.99 Å, and one Ge atom has moved 1.5 Å off its site. At a charge of −2, with one unpaired electron and 50% of the atoms' spin on six Sc, it has 2 Ge at 2.62 to 3.14 Å and 6 Se at 2.76 to 2.98 Å, and one Ge atom has moved 1.6 Å off its site.", "At a charge of −2 a carrier has a wide orbital, which in so small a cell gains up to 0.09 eV too much by exchange with itself, so it may be bound that much less.", "Where Sc has a partly filled d or f shell, its levels are less sure, since its structures and spins come from semilocal functionals, and a hybrid too can misplace such a shell. That near the conduction-band bottom, and at so high a charge, (0/−2) may not lie in the gap at all, given the error of the correction for the cell's size.", "Each charge's spin was chosen at a k-point that splits degenerate levels, and in PBEsol unless another came close there, so a higher one may be the true one. Only its likeliest places were calculated, so a lower one may have been missed. At a charge of +3 and +2 it has pushed one Ge so far that it may have taken that atom's site, and left that atom as the interstitial. The two may then cost less apart. Only the nearest neighbours are listed, so longer bonds may be left out.", "The remaining notes are on the crystal's structure and ground state.", "Another structure of this formula, one built by analogy in space group Pnma, lies 16 meV per atom below the crystal.", "At its size, the gap in r²SCAN+rVV10 is typically 20 to 40% too narrow, by our tests, and can be under half the real one."]}, "run_times": {"this_property": ["Our DFT code, r²SCAN single point, 2 runs (14 atoms): 8 s (3×3×3 k-mesh) and 10 s (5×5×5 k-mesh) on 4 vCPUs (AMD EPYC).", "Our DFT code, r²SCAN single point with band energies, 3 runs (14 atoms, 4×4×4 k-mesh): from 12 s (bands at 15 k-points) to 16 s (bands at 33 k-points) on 4 vCPUs (AMD EPYC), summing to 42 s.", "Our DFT code, HSE06 single point with band energies (14 atoms, 4×4×4 k-mesh, bands at 2 k-points): 1.9 min on 16 vCPUs (AMD EPYC).", "Our DFT code, r²SCAN single point with band energies (14 atoms, 4×4×4 k-mesh, bands at 4 k-points): 9 s on 4 vCPUs (AMD EPYC).", "Our DFT code, r²SCAN DFPT Γ-point phonons, permittivity and Born charges with their ground state (14 atoms, 4×4×4 k-mesh, 6×6×6 k-mesh for the density and further k-points of its own for the field's response): 73 s on 16 vCPUs (AMD EPYC).", "pydefect, finite-size charge corrections, 31 runs: 2 to 4 s each on 4 vCPUs, summing to 74 s.", "Our DFT code, HSE06 single point of the perfect supercell for the step to the valence-band top (56 atoms, 1 k-point): 53 s on 16 vCPUs (Intel Xeon).", "Our DFT code, HSE06 single point with band edges for the step to the valence-band top (14 atoms, 80 k-points): 3.1 min on 16 vCPUs (Intel Xeon).", "Its runs, timed or not, include those on the perfect crystal, and the semilocal search for the defect's structures."]}}